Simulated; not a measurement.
{"property": "adsorption energy", "adsorbate": "CF3COOH", "adsorbate_name": "trifluoroacetic acid", "adsorbate_formula": "C2HF3O2", "surface": "bare NiAl(110)", "series": ["Adsorption of the carboxylic acids, RCOOH, on bare NiAl(110), changing the group R", "Adsorption of CF3COOH on bare silicides and aluminides, changing the compound"], "definition": "The energy of the slab with one adsorbate, less those of the relaxed clean slab and the free adsorbate, so that a negative one means binding. It has no zero-point, thermal or spin–orbit term.", "method": "Plane-wave PAW DFT, with a dipole correction and Gaussian smearing of 0.2 eV, extrapolated to none. r²SCAN+rVV10 relaxed the slabs at a cutoff of 570 eV with a shifted 2×2 mesh, and their energies are single points with a Γ-centred 3×3 mesh. rev-vdW-DF2 and vdW-DF2 each relaxed the lowest structure and its references again, with no search of its own (so a looser form may be lower in it) and with the slab scaled to its own lattice, at 510 eV (570 for vdW-DF2). The free adsorbate is in a box, at Γ with 0.01 eV of smearing. The DFT code's cutoffs are the middle of a smooth edge, and its single points have its search for lower electronic states. The slab's runs have no spin.", "slab": "The slab was cut from the bulk crystal, with 4 atomic layers. The lowest 2 are held at the bulk's places. Its cell has 32 Ni and 32 Al, and one adsorbate on one side, which is 1.08 per nm².", "search": "The learned potential PET-MAD with D3 and another learned potential proposed poses from 240 starts and 48 further moves. DFT took a few steps in 10 trials, and went on to relax 3. The search was for the whole molecule, and didn't look for its reactions, whose products may lie much lower. Starts were put in contact, so a barrier may lie between the gas and a structure here.", "known_errors": "Against 16 measured energies of NH₃ and small organic molecules on Cu, Ag, Au and Pt, r²SCAN+rVV10 failed our check. It missed them by 0.22 eV on average (31% of their mean), always binding too strongly, and changes between like cases by 0.22 eV (42%). The other methods' errors in the energies were 11% in rev-vdW-DF2, 34% in vdW-DF2 and 55% in RPBE (4 cases). None of those adsorbates had F. Against the RPA on its own structures, on Cu, Ru, Mo and TiN, r²SCAN+rVV10 bound molecules more strongly by 0.42 eV on average (44%, in 38 cases), and atoms and radicals by 0.45 eV (12%, in 17). rev-vdW-DF2 did so by 21% and 13%. In 70 random cases, two searches that were at least as thorough as this one differed by over 0.05 eV in five (by up to 1.2 eV, or about 50%), and in a sixth only one of them found a minimum with the molecule whole. So a lower structure is missed in a few per cent or more. In 25 cases, 1.3 to 2 times the area moved the energy by 0.02 eV on average (1%), and 0.19 at most. On ten metallic faces two more held layers moved CO's and O's energies by 0.06 eV on average (2%), and by 0.13 at most.", "adsorption_energy_eV": {"r²SCAN+rVV10": -1.38, "rev-vdW-DF2": -1.19, "vdW-DF2": null}, "why_null": {"vdW-DF2": "It didn't keep this form in that functional. It is split into OH (bonded to the surface's Al) and C2F3O (bonded to the surface's Al and Ni). Within the adsorbate 1 C–O bond opened."}, "agreement": "The 2 functionals agree on the sign. They span 0.19 eV, or 14% of r²SCAN+rVV10's value.", "log10_of_the_desorption_rate_per_s": {"about": "Only an estimate, which takes the binding energy for the barrier. Its prefactor of 1e16 per second is assumed, and could be off by two or three powers of ten. Each 0.1 eV of error in the energy is about another, and r²SCAN+rVV10 mostly binds too strongly, so the true rate is probably higher, and may lie outside the range. A reaction may come first.", "150 °C": {"r²SCAN+rVV10": 0, "range_over_the_functionals": [0, 2]}, "300 °C": {"r²SCAN+rVV10": 4, "range_over_the_functionals": [4, 6]}}, "in_r²SCAN+rVV10": {"geometry": {"about": "A bond here is a distance within 0.4 Å of the sum of two covalent radii, or 0.3 Å with H.", "binding": "2 of its O are each bonded to 1 Al of the surface; 1 of its C is bonded to 1 Ni of the surface.", "bonds_to_the_surface": {"adsorbate O (which had bonds to 1 C) to surface Al": {"ang": [1.8], "bond_index_ICOBI": [0.52]}, "adsorbate C (which had bonds to 1 C and 2 O) to surface Ni": {"ang": [1.96], "bond_index_ICOBI": [0.44]}, "adsorbate O (which had bonds to 1 C and 1 H) to surface Al": {"ang": [1.91], "bond_index_ICOBI": [0.38]}}, "height_of_its_lowest_C_over_the_outermost_Al_and_Ni_ang": 1.77, "its_most_changed_bonds_free_and_adsorbed_ang": {"C–O": [[1.335, 1.558], [1.194, 1.35]], "C–F": [[1.326, 1.343], [1.34, 1.346], [1.34, 1.343]], "C–C": [[1.545, 1.533]]}, "largest_move_in_the_slab_but_for_H_ang": {"Ni": 0.15}, "shortest_distance_to_its_periodic_images_ang": 6.04}, "parts_of_the_energy_eV": {"straining_the_slab": 0.29, "straining_the_adsorbate": 3.48, "between_its_periodic_images_without_the_slab": 0.0, "joining_the_two_in_those_shapes": -5.15}, "rVV10's_term_within_the_whole_eV": -0.38, "bader_charges_e": {"net_on_the_adsorbate's_atoms": -1.35, "at_its_closest_bonds_before_and_after": {"adsorbate O (which had bonds to 1 C)": [-1.18, -1.36], "adsorbate C (which had bonds to 1 C and 2 O)": [1.75, 0.78], "surface Ni": [-1.81, -1.41], "adsorbate O (which had bonds to 1 C and 1 H)": [-1.14, -1.22]}}, "dipole_of_the_free_adsorbate_debye": 2.21, "work_function_clean_and_covered_eV": [4.87, 4.99], "d_band_centre_of_the_clean_site_from_the_fermi_level_eV": {"Ni": -1.65}, "other_relaxed_structures": [{"binding": "1 of its C is bonded to 1 Ni of the surface; 1 of its O is bonded to 1 Al and 1 Ni of the surface; 1 of its O is bonded to 1 Al of the surface.", "closest_bonds": ["adsorbate C (which had bonds to 1 C and 2 O) to surface Ni, 1.95 Å", "adsorbate O (which had bonds to 1 C) to surface Al, 1.83 Å"], "energy_from_the_same_zero_eV": -1.34}], "structure": {"about": "In Å, from the slab's nearest atom, with z along the outward normal.", "cell_ang": [[11.43, 0.0, 0.0], [-5.715, 8.082, 0.0], [0.0, 0.0, 27.0]], "adsorbate": ["O -2.67 0.52 1.78", "C -1.41 1.41 1.57", "O -0.34 0.59 1.67", "C -1.46 2.33 2.80", "F -1.46 1.62 3.94", "F -0.39 3.14 2.83", "F -2.56 3.11 2.81", "H -2.42 -0.17 2.43"], "nearest_atoms_of_the_slab": ["Al 0.00 0.00 0.00", "Al -3.01 0.05 -0.03", "Ni -1.55 2.19 -0.22", "Ni 1.46 2.11 -0.34", "Al -2.97 4.12 -0.11", "Al -0.06 4.12 -0.13", "Ni -4.46 2.11 -0.35", "Ni -1.53 -1.96 -0.35", "Al 2.82 0.05 -0.11", "Ni 1.38 -1.97 -0.33", "Ni -4.38 -1.96 -0.32", "Al -5.82 0.05 -0.11"]}}, "as_the_other_functionals_relaxed_it": {"rev-vdW-DF2": {"lattice_longer_by_percent": 0.8, "bond_from_its_O_to_Al_ang": 1.82}}, "orbital_levels_from_the_vacuum_eV": {"about": "An empty level within 1.2 eV of the vacuum is left out.", "r²SCAN+rVV10": {"free_adsorbate": {"highest_filled": -7.88, "lowest_empty": -2.14}}}, "runs_below": "They are those on the slab with its adsorbate, and any that ran out of memory. The references' had like inputs, and are left out with their warnings. The first steps were stopped after six on purpose, which the DFT code can call a failure.", "run_times": ["relaxations with a learned potential, and not DFT (72 atoms): 47 s on one shared H100.", "search for poses with the learned potential PET-MAD-S 1.6.0 and D3 (72 atoms): 634 s on 16 vCPUs (AMD EPYC).", "r²SCAN+rVV10 first steps from several poses in the DFT code, 3 runs (72 atoms): 286 to 579 s each on 8 vCPUs (Intel Xeon).", "r²SCAN+rVV10 single point, 2 runs (72 atoms): 409 to 612 s each on 8 vCPUs (Intel Xeon).", "rev-vdW-DF2 relaxation (72 atoms): 178 s on 8 vCPUs (Intel Xeon).", "rev-vdW-DF2 single point (72 atoms): 69 s on 8 vCPUs (AMD EPYC).", "vdW-DF2 relaxation (72 atoms): 266 s on 8 vCPUs (AMD EPYC).", "vdW-DF2 single point (72 atoms): 129 s on 8 vCPUs (AMD EPYC)."]}